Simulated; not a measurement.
{"formula": "Mg2Pd", "space_group": "Fd-3m", "property": "core-level shift in X-ray photoemission", "of": {"line": "Pd 3d", "reference": "palladium, in space group 225"}, "method": {"name": "r²SCAN without spin–orbit coupling, with a core electron lifted to the Fermi level on one atom in a supercell of 24 atoms, and the valence electrons relaxed (ΔSCF). Our own script subtracts the reference crystal's result", "program": "VASP 6.6.1", "known_error": "In our tests on 43 lines of metals it missed the measured shifts by 0.3 eV on average, and Pd's and Pt's in intermetallics were about 0.6 too high."}, "notes": ["A positive shift is a higher binding energy than the reference's. The initial-state part is from the level's depth in the ground state, and the screening part is positive where the hole is screened less well than in the reference. Satellites, vibrations and surfaces are left out.", "The level's depth is from the crystal's own cell, and the screening part from two runs of the supercell with the same settings, with the hole and without. There the hole's atom is a species of its own, and the others may have softer PAW files.", "The reference was calculated at its measured structure."], "values": {"binding_energy_from_the_fermi_level_eV": 336.51, "binding_energy_shift_eV": 1.43, "initial_state_part_eV": 0.56, "screening_part_eV": 0.86, "counted_from": "the Fermi level", "reference_counted_from": "the Fermi level"}, "structure": {"origin_choice": 2, "cell": {"a": 12.027}, "sites": [["Mg", "16c", 0, 0, 0], ["Mg", "48f", 0.4307, 0.125, 0.125], ["Pd", "32e", 0.2164, 0.2164, 0.2164]], "relaxed_in": "r²SCAN", "starting_structure": "a calculated one from the Materials Project"}, "ground_state": {"method": "r²SCAN", "program": "our DFT code", "energy_above_hull_meV_per_atom": 0, "magnetic_order": "none"}, "run_times": {"this_property": ["VASP, r²SCAN ground state with its core levels, 2 runs: 15 s (1 atom, 24×24×24 k-mesh) and 2.8 min (24 atoms, 6×6×6 k-mesh) on 16 vCPUs (AMD EPYC).", "VASP, r²SCAN ΔSCF core-level binding energy from a ground state and a core-hole run, 2 runs (4×4×4 k-mesh): 3.8 min (24 atoms) and 4.9 min (27 atoms) on 16 vCPUs (AMD EPYC).", "Together these used 3.1 vCPU-hours.", "Its runs, timed or not, include those on its reference."]}}